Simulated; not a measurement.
{"formula": "Ni5Pt2Cu2", "space_group": "C2/m", "property": "plasma frequency and Fermi velocity", "method": {"name": "r²SCAN", "program": "The DFT code and BoltzTraP2 26.3.1", "known_error": "In our tests on 28 metals, its plasma frequencies missed the measured ones by 13% in the median and were mostly too high, most of all in the magnets Fe and FeSn, at 1.7 and 2.6 times the measured."}, "notes": ["BoltzTraP2 interpolated the bands from 12178 irreducible k-points. The sums over the Fermi surface are at 300 K, without spin–orbit coupling. The plasma frequency is Drude's, unscreened. All electrons are taken to have one mean free path λ, which isn't calculated. Correlations that make electrons heavier are left out.", "These are the figures of the magnetic order that is given, and can change much with that order.", "The remaining notes are on the crystal's structure and ground state.", "r²SCAN can give a metal moments that are too large, or that the real one lacks, and can choose the wrong order."], "values": {"plasma_frequency_eV": 4.94, "rms_fermi_velocity_1e5_m_per_s": 3.53, "resistivity_times_mean_free_path_1e-16_ohm_m2": 9.98, "lowest_plasma_frequency_eV": 4.66, "highest_plasma_frequency_eV": 5.11, "resistivity_times_mean_free_path_along_best_axis_1e-16_ohm_m2": 9.3, "resistivity_times_mean_free_path_along_worst_axis_1e-16_ohm_m2": 11.7, "spin_polarisation_of_current_percent": 62}, "structure": {"cell": {"a": 10.861, "b": 3.619, "c": 5.745, "beta": 107.93}, "sites": [["Ni", "2a", 0, 0, 0], ["Ni", "4i", 0.2179, 0, 0.3177], ["Ni", "4i", 0.3354, 0, 1.0001], ["Pt", "4i", 0.1168, 0, 0.6717], ["Cu", "4i", 0.4411, 0, 0.6749]], "relaxed_in": "r²SCAN", "starting_structure": "a calculated one from the Alexandria database"}, "ground_state": {"method": "r²SCAN", "program": "dft", "energy_above_hull_meV_per_atom": 55, "magnetic_order": "ferromagnetic"}, "notes_on_the_results": {"notes": ["The plasma frequency is 5.11 eV along b, 5.06 at 9° from a and 4.66 at 9° from the normal to the ab plane, with a root mean square of 4.94.", "The resistivity times λ is 9.30 × 10⁻¹⁶ Ω m² at 8° from a, 9.33 along b and 11.7 at 8° from the normal to the ab plane, with a harmonic mean of 9.98.", "The mean plasma frequency is 4.44 eV for the majority spin and 2.17 eV for the minority spin, which add in squares. In these sums the two spins have 0.15 and 0.74 states per eV and atom, with root-mean-square velocities of 7.63 and 1.70 × 10⁵ m/s. With one relaxation time, the current's spin polarisation is 62%, in favour of the majority spin."]}, "run_times": {"this_property": ["r²SCAN single point with band energies, 49 runs (9 atoms, 900 k-points, spin-polarised): from 20 s (bands at 265 k-points) to 2.2 min (bands at 430 k-points) on 16 vCPUs, summing to 40 min.", "BoltzTraP2, band interpolation and Boltzmann transport, 3 runs (9 atoms, 15 bands): from 17 s (218 irreducible k-points) to 25 s (1,513 irreducible k-points) on 4 vCPUs (AMD EPYC), summing to 61 s.", "BoltzTraP2, band interpolation and Boltzmann transport, 2 runs (9 atoms, 15 bands): 51 s (4,302 irreducible k-points) and 5.8 min (12,178 irreducible k-points) on 32 vCPUs (AMD EPYC).", "Together these used 14 vCPU-hours."]}}